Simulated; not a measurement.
{"formula": "Ag3NiBr2F6", "space_group": "C2/m", "property": "relaxed structure and formation energy", "method": {"name": "r²SCAN+U (U = 2.4 eV on Ni)", "program": "dft", "known_error": "On oxides and halides with a U in our tests, it missed measured formation enthalpies by 0.03 eV per atom and volumes by 1% on average. Its competing phases and elements may have used any of our builds. Put on one zero, their energies agreed within 0.13 meV per atom in nine of ten, but about one magnetic run in fifty ended in another state."}, "notes": ["A learned potential took the relaxation's first steps, and DFT finished it. No distortion of lower symmetry was looked for, except any that an order of spins or orbitals brings, so the crystal may be unstable against one.", "The hull is built from a list of measured and predicted phases of these elements, in the same method. Most of those were relaxed by a learned potential and then loosely by DFT, which in a few left the potential's cell as it was.", "The energies of the metals with a U, and of O₂, F₂ and Cl₂, each have a shift that is fitted to measured formation enthalpies.", "In our tests on fluorides of Cr and Co, the method favoured the metal's higher valence by about 0.2 eV per metal atom, which bears on the energy above the hull.", "A label such as Ag1 counts that element's sites, in the structure's order.", "The formation energy is relative to fcc Ag, Ni's fitted energy, solid Br₂ and F₂'s fitted energy.", "Our list of phases has no other structure of this formula, so none was compared.", "r²SCAN+U can choose the wrong magnetic order, or give one to a crystal that really has none."], "caution": "Some of these results are doubtful; see the notes after them.", "structure": {"cell": {"a": 11.904, "b": 6.303, "c": 5.314, "beta": 96.06}, "sites": [["Ag", "2a", 0, 0, 0], ["Ag", "4f", 0.25, 0.25, 0.5], ["Ni", "2d", 0, 0.5, 0.5], ["Br", "4i", 0.1975, 0, 0.851], ["F", "4i", 0.3799, 0, 0.2704], ["F", "8j", 0.0764, 0.2755, 0.3255]], "relaxed_in": "r²SCAN+U (U = 2.4 eV on Ni)", "before_relaxation": {"source": "a calculated one from the Alexandria database", "space_group": "C2/m", "cell": {"a": 11.855, "b": 6.448, "c": 5.462, "beta": 96.63}, "sites": [["Ag", "2a", 0, 0, 0], ["Ag", "4f", 0.25, 0.25, 0.5], ["Ni", "2d", 0, 0.5, 0.5], ["Br", "4i", 0.1955, 0, 0.8333], ["F", "4i", 0.3582, 0, 0.2853], ["F", "8j", 0.076, 0.2609, 0.3088]]}}, "values": {"formation_energy_eV_per_atom": -1.217, "energy_above_hull_meV_per_atom": 113, "band_gap_eV": 0.0, "states_at_fermi_level_per_eV_per_atom": 0.19, "unenhanced_sommerfeld_coefficient_mJ_per_K2_per_mol_of_atoms": 0.46, "density_g_per_cm3": 5.5, "volume_Å3_per_atom": 16.52, "magnetic_order": "antiferromagnetic", "kind_of_order_is_decided_in_this_method": true, "net_moment_μB_per_formula_unit": 0.0, "dimensions_of_bonding": 3, "is_polar": false, "nearest_neighbours_Å": {"Ni–F": 1.78, "Ag–F": 2.18, "Ag–Br": 2.56}, "neighbours": {"Ag1": "4 F at 2.55 Å and 2 Br at 2.56 Å", "Ag2": "4 F (2 at 2.18 and 2 at 2.60 Å, the nearest two 180° apart), 2 Br at 2.57 Å and 2 Ag at 3.15 Å", "Ni": "6 F (2 at 1.78 and 4 at 1.97 Å) [NiF₆ octahedron, uneven bonds, angles 87 to 93°]", "Br": "3 Ag (1 at 2.56 and 2 at 2.57 Å)", "F1": "1 Ni at 1.78 Å and 2 Ag at 2.60 Å", "F2": "1 Ni at 1.97 Å and 2 Ag at 2.18 and 2.55 Å"}, "shortest_distances_of_other_pairs_Å": {"Ag–Ni": 3.37}, "lowest_mixture_of_other_formulas": [{"formula": "AgF2", "space_group": "Pbca", "share_of_atoms": 0.5, "formation_energy_eV_per_atom": -1.342, "structure_is_from": "the Materials Project"}, {"formula": "NiF2", "space_group": "P4_2/mnm", "share_of_atoms": 0.25, "formation_energy_eV_per_atom": -2.309, "structure_is_from": "the Materials Project"}, {"formula": "Ag2Br3", "space_group": "Cm", "share_of_atoms": 0.208, "formation_energy_eV_per_atom": -0.392, "structure_is_from": "Alexandria"}, {"formula": "Br2", "share_of_atoms": 0.042}], "energy_above_that_mixture_meV_per_atom": 113}, "notes_on_the_results": {"notes": ["The states at the Fermi level are averaged over about 0.1 eV. Its bands overlap so little that this average may be what gives it most of them, so they and the Sommerfeld coefficient are only rough.", "Through its 2 Br and 4 F, Ag1 shares corners with 8 Ag (Ag–F/Br–Ag 119 to 122°) and 4 Ni. Through its 2 Br and 4 F, Ag2 shares edges with 2 Ag and 2 Ni, and corners with 4 Ag (Ag–F/Br–Ag 119 to 122°). Through its 6 F, Ni shares edges with 4 Ag, and corners with 4 Ag.", "Occupations of the d shells' natural orbitals, out of 1 for each spin, with U = 2.4 eV on Ni: Ni, majority 1.00 × 3, 0.99, 0.57 and minority 1.00 × 3, 0.28, 0.16.", "The electrons with a U may settle in several states, and this is the lowest that a search found in this cell.", "It has no gap, as the valence and conduction bands overlap, by at least 0.04 eV.", "The crystal comes out as a metal with its U, which suits insulators: a U favours moments, and an order of charges or orbitals that would open a gap can be missed."]}, "run_times": {"relaxation_and_ground_state": ["The learned potential PET-OMat, first guess at the structure, which DFT may not use (12 atoms): 9 s on 4 vCPUs (Intel Xeon).", "r²SCAN+U single point, 13 runs: from 16 s (12 atoms, 96 k-points, light settings) to 90 s (12 atoms, 96 k-points, spin-polarised, light settings) on 4 vCPUs (Intel Xeon), summing to 7.1 min.", "r²SCAN+U single point, 20 runs (spin-polarised): from 9 s (12 atoms, 96 k-points, light settings) to 2.4 min (24 atoms, 242 k-points) on 16 vCPUs, summing to 14 min.", "r²SCAN+U search for the lowest filling of the orbitals, 2 runs (spin-polarised, light settings): 26 s (24 atoms, 9 k-points) and 61 s (12 atoms, 18 k-points) on 4 vCPUs (Intel Xeon).", "r²SCAN+U relaxation, 7 runs: from 23 s (12 atoms, 192 k-points, 2 steps) to 8.5 min (24 atoms, 256 k-points, spin-polarised, 16 steps) on 16 vCPUs, summing to 13 min.", "r²SCAN+U single point with band energies, 2 runs (24 atoms, 242 k-points, spin-polarised): 72 s (bands at 42 k-points) and 96 s (bands at 202 k-points) on 16 vCPUs (AMD EPYC).", "Together these used 8.7 vCPU-hours."]}}